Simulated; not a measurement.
{"formula": "Ca11AlBi9", "space_group": "Iba2", "property": "relaxed structure and formation energy", "method": {"name": "r²SCAN+rVV10", "program": "dft"}, "notes": ["A learned potential took the relaxation's first steps, and DFT finished it. No distortion of lower symmetry was looked for, except any that an order of spins or orbitals brings, so the crystal may be unstable against one.", "The values with spin–orbit coupling rest on a further run, with no atom moved. All the others leave it out. In our tests on four compounds of Pb, formation energies lay 0.12 eV per atom below measured enthalpies on average without the coupling, and 0.03 below with it.", "The hull is built from a list of measured and predicted phases of these elements, in the same method. Most of those were relaxed by a learned potential and then loosely by DFT, which in a few left the potential's cell as it was.", "Without spin–orbit coupling, which lowers free atoms of Tl, Pb, Bi and Po, the cohesive energy is too high.", "A label such as Ca1 counts that element's sites, in the structure's order.", "The formation energy is relative to fcc Ca, fcc Al and rhombohedral Bi.", "Our list of phases has no other structure of this formula, so none was compared.", "Its band edges weren't searched for again with spin–orbit coupling, so its gap with that may be too wide. Its two gaps alone don't show whether spin–orbit coupling has inverted the bands.", "Without spin–orbit coupling, the gap in r²SCAN+rVV10 of a compound of Pb, Bi or Po can be far wider than the real one, as it is in PbTe and Bi₂Te₃.", "With spin–orbit coupling a gap in r²SCAN+rVV10 is usually too narrow, unless the bands are inverted, so it needn't be nearer the real one than the gap without."], "structure": {"cell": {"a": 11.984, "b": 12.677, "c": 17.09}, "sites": [["Ca", "4a", 0, 0, 0], ["Ca", "8c", 0.0724, 0.2765, 0.02], ["Ca", "8c", 0.0912, 0.2717, 0.3403], ["Ca", "8c", 0.1593, 0.1734, 0.681], ["Ca", "8c", 0.1812, 0.4479, 0.5535], ["Ca", "8c", 0.1816, 0.4432, 0.8069], ["Al", "4a", 0, 0, 0.2843], ["Bi", "4b", 0, 0.5, 0.4289], ["Bi", "8c", 0.0378, 0.386, 0.1829], ["Bi", "8c", 0.1317, 0.1143, 0.177], ["Bi", "8c", 0.1458, 0.1369, 0.8682], ["Bi", "8c", 0.1766, 0.178, 0.4993]], "relaxed_in": "r²SCAN+rVV10", "before_relaxation": {"source": "a guess, made by putting other elements into another crystal's structure, and relaxing or resizing it with learned potentials", "space_group": "Iba2", "cell": {"a": 12.054, "b": 12.796, "c": 17.159}, "sites": [["Ca", "4a", 0, 0, 0], ["Ca", "8c", 0.0727, 0.2764, 0.0196], ["Ca", "8c", 0.0905, 0.2717, 0.339], ["Ca", "8c", 0.1585, 0.1739, 0.6803], ["Ca", "8c", 0.1799, 0.4491, 0.553], ["Ca", "8c", 0.1829, 0.4454, 0.8062], ["Al", "4a", 0, 0, 0.2839], ["Bi", "4b", 0, 0.5, 0.4278], ["Bi", "8c", 0.0373, 0.3865, 0.1824], ["Bi", "8c", 0.1315, 0.1132, 0.176], ["Bi", "8c", 0.145, 0.1366, 0.8676], ["Bi", "8c", 0.1768, 0.1785, 0.4982]]}}, "values": {"formation_energy_eV_per_atom": -1.007, "energy_above_hull_meV_per_atom": 0, "cohesive_energy_eV_per_atom": 3.44, "band_gap_eV": 0.96, "gap_is_direct": true, "least_direct_gap_eV": 0.96, "density_g_per_cm3": 6.01, "volume_Å3_per_atom": 30.91, "magnetic_order": "none", "formation_energy_with_spin_orbit_eV_per_atom": -0.98, "band_gap_with_spin_orbit_eV": 0.61, "least_direct_gap_with_spin_orbit_eV": 0.61, "dimensions_of_bonding": 3, "is_polar": true, "nearest_neighbours_Å": {"Al–Bi": 2.82, "Bi–Bi": 3.03, "Ca–Bi": 3.08}, "neighbours": {"Ca1": "6 Bi (2 at 3.09, 2 at 3.34 and 2 at 3.71 Å), 4 Ca (2 at 3.63 and 2 at 3.98 Å) and 1 Al at 3.69 Å", "Ca2": "6 Bi at 3.08 to 3.45 Å and 4 Ca at 3.63 to 3.78 Å", "Ca3": "6 Bi at 3.12 to 3.47 Å, 4 Ca at 3.64 to 3.97 Å and 1 Al at 3.74 Å", "Ca4": "7 Bi at 3.11 to 3.71 Å and 1 Al at 3.41 Å", "Ca5": "7 Bi at 3.11 to 3.93 Å and 6 Ca at 3.77 to 4.14 Å", "Ca6": "7 Bi (5 at 3.10 to 3.49 and 2 at 4.01 to 4.04 Å), 5 Ca at 3.82 to 4.10 Å and 1 Al at 3.90 Å", "Al": "4 Bi (2 at 2.82 and 2 at 2.85 Å) and 5 Ca (2 at 3.41, 1 at 3.69 and 2 at 3.74 Å)", "Bi1": "8 Ca at 3.10 to 3.44 Å", "Bi2": "2 Bi at 3.03 and 3.63 Å and 8 Ca at 3.12 to 3.71 Å", "Bi3": "1 Al at 2.82 Å, 8 Ca at 3.18 to 3.71 Å and 1 Bi at 3.63 Å", "Bi4": "1 Al at 2.85 Å, 8 Ca (6 at 3.24 to 3.39 and 2 at 3.93 to 4.04 Å) and 1 Bi at 3.88 Å", "Bi5": "8 Ca (7 at 3.08 to 3.55 and 1 at 4.01 Å) and 1 Bi at 3.88 Å"}, "lowest_mixture_of_other_formulas": [{"formula": "Ca5Bi4", "space_group": "Cmce", "share_of_atoms": 0.857, "formation_energy_eV_per_atom": -1.022, "structure_is_from": "our own calculations"}, {"formula": "Ca3AlBi3", "space_group": "Pnma", "share_of_atoms": 0.111, "formation_energy_eV_per_atom": -0.838, "structure_is_by_analogy": true}, {"formula": "Al", "share_of_atoms": 0.032}], "energy_above_that_mixture_meV_per_atom": -37}, "notes_on_the_results": {"notes": ["The relaxed crystal is itself among the listed phases, one built by analogy with a form of Ca₁₁AlSb₉.", "No moments survive from a start with parallel spins.", "The band gap is direct, at Γ. The valence bands are as high at the zone-boundary point k = (0.5, 0.5, 0), to within 0.01 eV. Here k is in the reciprocal axes of the conventional cell."], "on_the_method": {"known_error": "On compounds with a large volume per atom in our tests, it missed measured formation enthalpies by 0.06 eV per atom and volumes by 1.7% on average. Its competing phases and elements may have used any of our builds. Put on one zero, their energies agreed within 0.13 meV per atom in nine of ten, but about one magnetic run in fifty ended in another state."}}, "run_times": {"relaxation_and_ground_state": ["The learned potential PET-MAD, first guess at the structure, which DFT may not use (42 atoms): 13 s on 4 vCPUs (AMD EPYC).", "r²SCAN+rVV10 single point, 3 runs (42 atoms): from 19 s (16 k-points) to 44 s (45 k-points) on 16 vCPUs (Intel Xeon), summing to 1.8 min.", "r²SCAN+rVV10 relaxation (42 atoms, 16 k-points, 5 steps): 45 s on 16 vCPUs (Intel Xeon).", "r²SCAN+rVV10 single point with band energies, 2 runs (42 atoms, 3×3×3 k-mesh): 1.7 min (bands at 28 k-points) and 2.1 min (bands at 43 k-points) on 16 vCPUs (Intel Xeon).", "r²SCAN+rVV10+SOC single point with band energies (42 atoms, 16 k-points, bands at 10 k-points): 3.9 min on 16 vCPUs (Intel Xeon).", "Together these used 2.7 vCPU-hours."]}}